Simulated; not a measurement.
{"formula": "W2C", "space_group": "P-31m", "property": "dilute substitutional solute", "of": {"solute": "Ti", "on_the_site_of": "W"}, "method": {"name": "r²SCAN supercell, relaxed in a fixed cell and corrected for its strain", "program": "dft", "known_error": "In pure non-magnetic metals, plain r²SCAN missed 22 measured heats of solution by 0.13 eV on average and up to 0.5, 32 changes of volume by 0.6 Å³ and up to 3.8, with transition metals' the worst, and 18 bindings with a vacancy by 0.07 eV and up to 0.2, and all three heats at saturation were 0.3 to 0.7 eV too high; no compound was checked."}, "notes": ["One atom of Ti took the place of one of W in a supercell of 72 atoms that repeats every 9.5 Å, and the atoms were relaxed in the fixed cell.", "The values leave out spin–orbit coupling."], "caution": "The crystal's structure or ground state is in some doubt; see the notes after the results.", "values": {"replaces": "W", "heat_of_solution_from_its_element_eV": -2.0, "chemical_potential_of_the_replaced_atom_for_that_heat_from_its_element_eV": 0.0, "heat_of_solution_at_saturation_eV": -0.27, "change_of_volume_Å3_per_solute_atom": -0.3}, "structure": {"cell": {"a": 5.226, "c": 4.744}, "sites": [["W", "6k", 0.3321, 0, 0.2476], ["C", "1a", 0, 0, 0], ["C", "2d", "1/3", "2/3", 0.5]], "relaxed_in": "r²SCAN", "starting_structure": "a calculated one from the Open Quantum Materials Database"}, "ground_state": {"method": "r²SCAN", "program": "dft", "energy_above_hull_meV_per_atom": 127, "magnetic_order": "none"}, "notes_on_the_results": {"notes": ["Its heat of solution on W is −2.00 eV, counted from ω-Ti (space group P6/mmm, lower in r²SCAN than its usual form), so dissolving it gives off heat. By these energies the host lies above a mixture of other phases, and so can't grow in equilibrium. The conditions that those would set stand in for its growth, with a chemical potential, counted from the element at 0 K, of 0.00 eV for W. At saturation the heat on W is −0.27 eV, with chemical potentials, counted from the elements at 0 K, of −1.74 eV for Ti and 0.00 eV for W, in equilibrium with solid WC from the Materials Project and solid TiW₂C₃ from our own calculations. That heat depends on how stable solid TiW₂C₃ really is, for which only a predicted structure was used. With little or no cost even then, it may dissolve far beyond the dilute limit, or form a compound that isn't listed. The other elements' sites weren't calculated, and may be cheaper. The host lies 127 meV per atom above its competing phases of other formulas, and is taken as level with them for the chemical potentials, which is a convention: setting them by the host and some of those phases could move a heat by many times that much.", "Relaxing moves the nearest atoms: 3 C by 0.01 Å inwards. The Ti ends 0.03 Å off the site, and as nearest neighbours has 3 C at 2.11 Å. By the cell's stress and the host's bulk modulus, each atom of Ti would shrink the crystal by 0.3 Å³, or 2% of a mean atom's volume. The Ti has next to no moment.", "No site between the atoms was calculated. The cell was relaxed again after the Ti had been pushed 0.3 Å off its place, so that no symmetry could hold it. That gained no more than 0.02 eV. A lower form may still have been missed. Zero-point motion and the entropy of vibrations are left out.", "The remaining notes are on the crystal's structure and ground state.", "Another structure of this formula, one from the Materials Project in space group Pbcn, lies 16 meV per atom below the crystal."]}, "run_times": {"this_property": ["Choice of a supercell: 2 s on 16 vCPUs (AMD EPYC).", "r²SCAN single point (9 atoms, 1,536 k-points): 30 s on 4 vCPUs (AMD EPYC).", "r²SCAN single point, 2 runs: 3 s (9 atoms, 1,536 k-points) and 9 s (72 atoms, 192 k-points) on one H100 GPU.", "r²SCAN single point, 2 runs: 7 s (9 atoms, 1,536 k-points) and 82 s (72 atoms, 3×3×3 k-mesh, spin-polarised) on 16 vCPUs (AMD EPYC).", "r²SCAN relaxation in a fixed cell, 2 runs (72 atoms, 3×3×3 k-mesh): 1.8 min (5 steps) and 2.5 min (6 steps) on 16 vCPUs (AMD EPYC).", "r²SCAN relaxation in a fixed cell (72 atoms, 3×3×3 k-mesh, 4 steps): 4 s on one H100 GPU.", "Together these used 94 vCPU-minutes and 16 s of an H100.", "Its runs, timed or not, include those on the perfect crystal, but not any shared ones behind its elements' energies and its competing phases."]}}